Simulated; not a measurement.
{"material": "amorphous SiO₂/largely crystalline HfO₂ with an oxide layer of 75% Gd and 25% Ra", "family": "dipole layers between amorphous silica and largely crystalline hafnia", "design": {"dopant": "Gd", "codopant": "Ra", "share": 25}, "added_cations_1e14_per_cm2": {"Gd": 5.44, "Ra": 1.81}, "method": "Learned potentials made this structure. NEP89 quenched the two films, and PET-MAD relaxed them, and then, with every mass set to 25 u, melted the middle of the stack at 5000 K, held it at 3200 K for 4.5 ps, cooled it to 1400 K in 9 ps and then to 100 K, and relaxed it. r²SCAN in VASP at 420 eV (PAW, Γ point, dipole correction) then relaxed it for up to 12 steps, towards 0.12 eV/Å. Atoms tagged 0 stayed where the potentials put them, and those tagged 2 moved as one body. A threshold shift is the vacuum step of a blank, which is the same stack with a layer of HfO₂, less this stack's. The learned potential is poor for open 4f shells, so it melted Y in place of Gd, and only the DFT relaxation tells the two apart. There Gd is trivalent, with its 4f electrons held in the core, so their levels are left out of the gap. Our DFT code has no PAW file of Eu, Gd or Yb with 4f in the core, so VASP calculated these cells. The undoped ones are our DFT code's.", "check_against_measurements": "This method missed its check: for six elements, differences between mean shifts were 0.32 V off, where 0.25 was allowed and predicting no change gives 0.44. That supports a large change's direction, and not its size. The other quantities are unchecked. Measured with Gd alone, in other stacks: about −0.35 V from a cap of unknown dose, though +0.11 V without the gate's silicon overlayer (Caraveo-Frescas et al., Applied Physics Letters, 2012). No measured shift was compared for Ra.", "limits": "There is no silicon channel, gate metal or fixed charge, and the layer was put at the interface by hand. The potentials have no explicit long-range electrostatics. PET-MAD's energies favour large dipoles more than r²SCAN's do, so it probably exaggerates differences between layers. The slab's free faces can set its gap. The melt's height is fixed by an assumed volume for each oxide, which the added thickness mostly repeats.", "note": "This is one small glass. Its step scatters from glass to glass by 0.6 to 1.2 V, depending on the layer, so only the mean of many is a prediction. A state's shares are of its weight inside VASP's PAW spheres, and another division would give other shares.", "zero_of_the_shifts": "The blank only adds HfO₂ to HfO₂, which should shift nothing, yet its vacuum step lies 0.26 ± 0.05 V from that of the stack with no layer, for an unknown cause. So the zero of these shifts is unsure by about that much, and those from the blank were mostly more negative than the measured ones.", "threshold_shift_of_all_cells_V": {"mean": -0.665, "standard_error": 0.073, "cells": 128, "mean_from_the_stack_with_no_layer": -0.4}, "r2SCAN": {"vacuum_step_hafnia_less_silica_eV": -0.316, "slab_gap_eV": 3.845, "highest_filled_state_shares": {"O": 0.88, "Si": 0.0, "Hf": 0.01, "Ra": 0.01, "Gd": 0.1}, "lowest_empty_state_shares": {"O": 0.44, "Si": 0.19, "Hf": 0.03, "Ra": 0.04, "Gd": 0.3}, "threshold_shift_V": -0.739, "largest_force_left_eV_per_angstrom": 0.866, "dopants": {"Gd": {"effective_coordination_number": 4.14, "oxygen_bond_angstrom": 2.212, "share_of_its_oxygens_on_Si": 0.53, "share_of_its_oxygens_on_Hf": 0.32}, "Ra": {"effective_coordination_number": 4.93, "oxygen_bond_angstrom": 2.798, "share_of_its_oxygens_on_Si": 0.1, "share_of_its_oxygens_on_Hf": 0.6}}, "Si_O_Si_bridges": 44, "oxygens_on_one_Si": 8, "O_O_bonds": 0}, "structure_from_the_learned_potentials": {"cell_angstrom": [10.5, 10.5, 30.0], "elements": "O Si O O O Si Si Si Si O O Si O O Si O O Si O O O Si O O O O O Si Si Si O O O O O Si O Si O Si O O O Si Si O O O Si Si O O Si O Si O O O O O O Si O O Si O O O O O O Si Hf O O Hf O Hf O Hf O O Hf O Hf O O O O O Hf Hf Hf O O Hf O O O Hf O Hf O Hf O O O O Hf Hf Hf Hf O Hf O O O Hf O O O O O Hf O Hf O O O O Hf O O O O Hf O O O O O Hf O O Ra O O Gd Gd O O O O O Gd O Ra Gd Gd Gd O O O", "tags": "0001011010000111101011011110001101000101110000011001111010000110010101112222112111222211111122212211222211112211122221122121221111122111212222111111111111111111111", "positions_angstrom": [[9.705, 2.914, 5.557], [5.353, 4.503, 6.968], [2.316, 9.972, 6.081], [6.121, 3.757, 10.841], [0.91, 6.389, 7.897], [9.454, 5.354, 12.282], [6.228, 0.294, 11.77], [0.956, 6.766, 6.298], [2.254, 8.494, 11.265], [6.154, 0.969, 8.163], [7.594, 1.298, 5.995], [10.492, 2.656, 8.707], [0.578, 3.699, 7.611], [8.01, 8.694, 10.338], [4.901, 2.756, 11.182], [1.649, 7.371, 10.252], [2.078, 9.961, 10.505], [9.18, 1.547, 6.333], [5.534, 10.227, 10.394], [6.654, 5.392, 6.588], [2.062, 4.78, 9.74], [0.653, 4.755, 14.62], [1.204, 1.643, 9.085], [1.346, 8.651, 12.666], [9.293, 9.425, 12.615], [5.545, 1.688, 12.226], [1.401, 2.914, 11.848], [7.882, 5.614, 7.594], [3.874, 9.891, 6.618], [2.011, 6.292, 9.083], [9.997, 5.665, 13.812], [6.368, 6.364, 10.199], [5.508, 2.968, 6.45], [2.064, 4.507, 13.77], [10.183, 0.298, 5.984], [0.75, 9.684, 6.547], [4.953, 0.424, 5.915], [7.833, 7.117, 9.984], [9.308, 1.839, 7.932], [2.61, 3.207, 12.986], [10.055, 0.005, 10.34], [3.038, 1.96, 13.884], [0.666, 5.363, 5.475], [6.073, 1.426, 6.597], [3.725, 6.947, 6.78], [9.153, 5.271, 6.749], [5.13, 4.514, 8.589], [3.829, 3.644, 11.987], [0.987, 4.114, 10.782], [10.303, 4.247, 6.29], [4.221, 5.457, 6.323], [10.178, 3.448, 10.048], [0.969, 0.076, 9.51], [0.408, 5.364, 11.554], [6.302, 4.801, 9.663], [3.804, 10.355, 8.182], [0.622, 0.253, 14.04], [2.442, 7.147, 5.844], [4.506, 8.368, 6.543], [0.769, 9.697, 8.18], [0.193, 8.203, 6.081], [8.819, 9.857, 11.119], [7.823, 0.623, 11.425], [7.91, 7.113, 8.244], [4.909, 0.551, 9.132], [3.739, 8.22, 11.699], [7.689, 4.542, 8.815], [4.353, 1.925, 9.884], [3.37, 6.848, 8.377], [6.19, 9.818, 13.018], [8.666, 6.412, 11.242], [0.121, 9.24, 13.562], [0.84, 6.603, 24.087], [0.832, 2.601, 22.519], [0.84, 5.126, 22.703], [4.338, 1.349, 24.099], [9.493, 10.161, 16.927], [2.591, 0.012, 18.621], [2.59, 5.453, 24.519], [0.732, 2.508, 20.298], [5.932, 4.802, 17.026], [7.835, 3.665, 18.78], [6.088, 4.012, 22.993], [6.09, 0.201, 24.525], [0.837, 1.346, 24.098], [7.836, 10.38, 22.704], [6.044, 1.121, 20.551], [2.529, 3.73, 20.904], [2.579, 9.094, 20.82], [0.867, 9.2, 18.758], [5.981, 4.788, 18.937], [4.315, 2.295, 20.331], [7.839, 6.602, 24.089], [4.335, 7.85, 22.511], [0.838, 10.381, 22.697], [9.34, 5.08, 19.096], [2.587, 2.643, 24.473], [7.834, 2.602, 22.513], [2.274, 0.261, 16.581], [9.535, 10.348, 18.984], [6.091, 7.892, 24.467], [7.838, 1.351, 24.097], [4.339, 10.377, 22.71], [2.588, 4.011, 22.997], [9.498, 3.747, 20.861], [4.184, 9.065, 18.753], [2.484, 1.285, 20.221], [7.882, 8.992, 18.884], [6.088, 9.264, 22.995], [9.588, 9.267, 22.983], [8.023, 7.77, 20.43], [2.61, 5.133, 19.398], [7.762, 1.05, 18.705], [4.339, 6.597, 24.094], [2.582, 7.895, 24.464], [9.581, 2.647, 24.475], [7.834, 7.852, 22.504], [0.963, 7.791, 20.312], [4.522, 6.262, 19.235], [9.59, 5.457, 24.517], [4.338, 5.126, 22.704], [1.602, 6.73, 18.576], [9.589, 7.898, 24.454], [6.109, 10.257, 18.898], [4.335, 2.598, 22.514], [2.587, 9.263, 22.989], [6.055, 8.741, 20.731], [0.765, 4.134, 18.996], [9.298, 6.261, 17.566], [9.785, 6.573, 20.391], [4.166, 7.851, 20.43], [9.59, 0.203, 24.515], [6.089, 5.451, 24.517], [9.674, 9.069, 20.795], [9.58, 1.251, 20.518], [7.794, 2.327, 20.371], [2.584, 0.2, 24.518], [7.351, 6.121, 19.604], [7.838, 5.13, 22.702], [0.841, 7.852, 22.5], [6.085, 2.643, 24.468], [9.587, 4.014, 22.998], [6.044, 3.68, 20.786], [0.588, 1.347, 18.451], [5.096, 7.371, 16.648], [6.296, 10.076, 16.859], [4.457, 1.082, 18.563], [0.216, 1.269, 16.24], [2.853, 10.39, 14.517], [10.152, 8.458, 14.869], [3.862, 8.541, 14.657], [0.051, 3.205, 14.837], [8.734, 3.926, 12.405], [8.38, 1.219, 14.779], [7.91, 9.524, 15.348], [1.114, 5.578, 15.898], [6.321, 2.286, 16.246], [9.459, 2.091, 13.172], [5.262, 7.912, 13.209], [0.357, 7.341, 16.785], [6.753, 7.782, 14.799], [2.557, 6.504, 20.871], [4.123, 3.739, 18.904]]}, "structure_after_r2SCAN": {"cell_angstrom": [10.5, 10.5, 30.0], "elements": "O Si O O O Si Si Si Si O O Si O O Si O O Si O O O Si O O O O O Si Si Si O O O O O Si O Si O Si O O O Si Si O O O Si Si O O Si O Si O O O O O O Si O O Si O O O O O O Si Hf O O Hf O Hf O Hf O O Hf O Hf O O O O O Hf Hf Hf O O Hf O O O Hf O Hf O Hf O O O O Hf Hf Hf Hf O Hf O O O Hf O O O O O Hf O Hf O O O O Hf O O O O Hf O O O O O Hf O O Ra O O Gd Gd O O O O O Gd O Ra Gd Gd Gd O O O", "tags": "0001011010000111101011011110001101000101110000011001111010000110010101112222112111222211111122212211222211112211122221122121221111122111212222111111111111111111111", "positions_angstrom": [[9.705, 2.914, 5.557], [5.353, 4.503, 6.968], [2.316, 9.972, 6.081], [6.091, 3.744, 10.841], [0.91, 6.389, 7.897], [9.362, 5.514, 12.262], [6.176, 0.3, 11.719], [0.956, 6.766, 6.298], [2.035, 8.398, 11.189], [6.154, 0.969, 8.163], [7.594, 1.298, 5.995], [10.492, 2.656, 8.707], [0.578, 3.699, 7.611], [7.859, 8.794, 10.135], [4.84, 2.769, 11.179], [1.381, 7.376, 10.104], [2.005, 9.927, 10.514], [9.18, 1.547, 6.333], [5.426, 10.175, 10.398], [6.654, 5.392, 6.588], [2.047, 4.801, 9.773], [0.499, 4.692, 14.568], [1.204, 1.643, 9.085], [1.049, 8.485, 12.482], [9.099, 9.338, 12.378], [5.457, 1.661, 12.204], [1.407, 2.994, 11.848], [7.882, 5.614, 7.594], [3.874, 9.891, 6.618], [2.011, 6.292, 9.083], [9.882, 5.8, 13.841], [6.368, 6.357, 10.191], [5.508, 2.968, 6.45], [1.969, 4.668, 13.748], [10.183, 0.298, 5.984], [0.75, 9.684, 6.547], [4.953, 0.424, 5.915], [7.785, 7.189, 9.943], [9.308, 1.839, 7.932], [2.56, 3.332, 13.005], [9.978, 0.102, 10.24], [3.068, 2.188, 13.964], [0.666, 5.363, 5.475], [6.073, 1.426, 6.597], [3.725, 6.947, 6.78], [9.153, 5.271, 6.749], [5.13, 4.514, 8.589], [3.812, 3.713, 11.991], [0.944, 4.166, 10.798], [10.303, 4.247, 6.29], [4.221, 5.457, 6.323], [10.157, 3.441, 10.058], [0.942, 0.08, 9.508], [0.329, 5.39, 11.586], [6.302, 4.793, 9.672], [3.804, 10.355, 8.182], [0.38, 0.392, 13.592], [2.442, 7.147, 5.844], [4.506, 8.368, 6.543], [0.769, 9.697, 8.18], [0.193, 8.203, 6.081], [8.712, 9.902, 10.942], [7.712, 0.683, 11.232], [7.91, 7.113, 8.244], [4.909, 0.551, 9.132], [3.494, 7.828, 11.386], [7.689, 4.542, 8.815], [4.338, 1.933, 9.864], [3.37, 6.848, 8.377], [6.23, 9.742, 12.896], [8.68, 6.609, 11.201], [-0.059, 9.321, 13.327], [-0.692, 6.554, 23.523], [-0.701, 2.552, 21.955], [-0.693, 5.077, 22.139], [2.805, 1.3, 23.535], [8.156, 9.958, 16.53], [1.123, -0.118, 18.391], [1.057, 5.403, 23.955], [-0.736, 2.447, 19.776], [4.5, 4.818, 16.478], [6.312, 3.619, 18.23], [4.555, 3.963, 22.429], [4.557, 0.152, 23.961], [-0.696, 1.297, 23.534], [6.303, 10.33, 22.14], [4.597, 1.131, 19.982], [1.036, 3.728, 20.34], [1.122, 9.035, 20.25], [-0.639, 9.158, 18.369], [4.473, 4.75, 18.39], [2.788, 2.312, 19.832], [6.306, 6.553, 23.525], [2.802, 7.801, 21.947], [-0.695, 10.332, 22.133], [7.837, 4.995, 18.551], [1.054, 2.594, 23.909], [6.301, 2.553, 21.949], [1.178, 0.04, 16.398], [8.066, 10.288, 18.539], [4.558, 7.843, 23.903], [6.305, 1.302, 23.533], [2.806, 10.328, 22.146], [1.055, 3.962, 22.433], [7.969, 3.722, 20.303], [2.829, 8.997, 18.256], [0.981, 1.257, 19.903], [6.273, 9.009, 18.302], [4.555, 9.215, 22.431], [8.055, 9.218, 22.419], [6.427, 7.76, 19.848], [1.096, 5.071, 18.778], [6.353, 1.036, 18.16], [2.806, 6.548, 23.53], [1.049, 7.846, 23.9], [8.048, 2.598, 23.911], [6.301, 7.803, 21.94], [-0.569, 7.708, 19.783], [3.038, 6.216, 18.644], [8.056, 5.408, 23.953], [2.805, 5.077, 22.14], [0.026, 6.703, 18.086], [8.056, 7.848, 23.89], [4.596, 10.404, 18.32], [2.802, 2.549, 21.95], [1.054, 9.214, 22.425], [4.548, 8.657, 20.284], [-0.729, 4.062, 18.497], [8.034, 5.646, 16.751], [8.232, 6.599, 19.695], [2.704, 7.764, 19.873], [8.057, 0.154, 23.951], [4.556, 5.402, 23.953], [8.065, 9.03, 20.269], [8.092, 1.231, 20.018], [6.318, 2.3, 19.833], [1.051, 0.151, 23.954], [5.871, 6.092, 18.97], [6.305, 5.08, 22.138], [-0.692, 7.802, 21.936], [4.552, 2.594, 23.904], [8.054, 3.965, 22.434], [4.543, 3.673, 20.252], [-0.789, 1.209, 18.032], [3.267, 7.138, 16.051], [4.65, 10.611, 16.261], [2.866, 1.022, 18.247], [-0.825, 0.793, 15.777], [2.618, 10.718, 14.837], [10.039, 8.723, 14.748], [3.452, 8.967, 14.008], [-0.115, 3.188, 14.536], [8.541, 4.154, 12.332], [8.066, 1.329, 14.37], [6.448, 9.735, 15.219], [0.774, 5.425, 15.978], [5.9, 2.898, 15.623], [9.257, 2.149, 12.826], [4.963, 7.926, 12.929], [-0.931, 6.989, 16.14], [5.892, 7.76, 14.9], [1.062, 6.454, 20.267], [2.637, 3.707, 18.374]]}, "run_times": ["melt and quench of 2 cells with the learned potential PET-MAD, 64 runs (163 atoms): 2,218 to 5,334 s each on 4 vCPUs (AMD EPYC, Intel Xeon).", "r²SCAN relaxation in VASP, 128 runs (163 atoms): 1,166 to 4,806 s each on 16 vCPUs (AMD EPYC, Intel Xeon).", "HSE06 single point in VASP, 4 runs (163 atoms): 1,309 to 2,585 s each on 16 vCPUs (AMD EPYC, Intel Xeon)."]}